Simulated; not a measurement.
{"formula": "Mg2MoO4(SeO3)", "space_group": "P2_1", "property": "piezoelectric response", "method": {"name": "r²SCAN, from the Berry phases and stresses of strained cells, the Born charges and the vibrations at Γ, at 0 K", "program": "dft", "known_error": "In our tests of r²SCAN on three crystals like wurtzite, d₃₃ was 2 to 20% from the measured one, and a soft crystal's coefficients, or those whose electrons' and atoms' parts largely cancel, can be much further off."}, "notes": ["The coefficients are the independent ones of one domain, in Voigt's notation, with x along a and y in the plane of a and b. e is for a held strain, and d for a free crystal. Both change sign in the inverted crystal.", "The remaining notes are on the crystal's structure and ground state.", "In a wide-gap oxide of Ti, V, Nb, Ta, Mo or W, the gap in r²SCAN is typically 0 to 15% below the measured edge of absorption, by our tests."], "structure": {"cell": {"a": 5.259, "b": 8.415, "c": 6.943, "beta": 97.98}, "sites": [["Mg", "2a", 0.0386, 0, 0.2677], ["Mg", "2a", 0.4356, 0.8242, 0.0109], ["Mo", "2a", 0.4168, 0.3283, 0.4861], ["Se", "2a", 0.0391, 0.1293, 0.8781], ["O", "2a", 0.1604, 0.6592, 0.949], ["O", "2a", 0.1888, 0.3107, 0.8736], ["O", "2a", 0.1999, 0.4781, 0.5301], ["O", "2a", 0.254, 0.1461, 0.4573], ["O", "2a", 0.2651, 0.0346, 0.0375], ["O", "2a", 0.3276, 0.8202, 0.3106], ["O", "2a", 0.4693, 0.8696, 0.7339]], "relaxed_in": "r²SCAN", "starting_structure": "a guess, made by putting other elements into another crystal's structure, and relaxing or resizing it with learned potentials"}, "values": {"largest_longitudinal_e_C_per_m2": 0.34, "largest_longitudinal_d_pC_per_N": 10.3, "largest_shear_d_pC_per_N": 12.9, "size_of_hydrostatic_d_pC_per_N": 6.8, "largest_longitudinal_g_mV_m_per_N": 159, "largest_thickness_coupling_k2_percent": 3.2, "largest_shear_thickness_coupling_k2_percent": 4.2, "largest_clamped_film_e31f_C_per_m2": 0.36, "largest_harvesting_figure_GPa": 2.1, "e_C_per_m2": {"e14": -0.11, "e16": 0.03, "e21": 0.0, "e22": 0.34, "e23": 0.12, "e25": -0.11, "e34": 0.05, "e36": -0.09}, "d_pC_per_N": {"d14": -3.0, "d16": 2.0, "d21": -2.3, "d22": 10.3, "d23": -1.2, "d25": -8.4, "d34": 1.8, "d36": -4.4}, "elastic_constants_GPa": {"C11": 117, "C12": 33.6, "C13": 47.1, "C22": 59.1, "C23": 40.6, "C33": 120, "C44": 39.2, "C55": 31.8, "C66": 24.0, "C15": 2.5, "C25": 16.6, "C35": 5.1, "C46": 5.7}}, "ground_state": {"method": "r²SCAN", "program": "dft", "energy_above_hull_meV_per_atom": 5, "magnetic_order": "none"}, "notes_on_the_results": {"notes": ["The longitudinal e is largest in size along b, at +0.34 C/m². Of that, −0.09 comes from the electrons with the atoms held, and +0.43 from the atoms' shifts.", "A plate's most nearly longitudinal thickness vibration has a coupling k² of up to 3.2%, with the plate's normal along b. Along it, the static permittivity with the cell held is 6.8, and the stiffness against stretching is 59 GPa. A shear thickness vibration's k² is up to 4.2%, with the normal along (x, y, z) = (0.37, 0.87, 0.34). Its motion is along (x, y, z) = (−0.54, 0.72, −0.44), with an e of 0.21 C/m² in size and a stiffness at zero field of 16.7 GPa. The static permittivity along that normal is 6.8.", "In a film that its substrate holds in the plane, the transverse coefficient e₃₁,f, which is the charge on its faces for a stretch in the plane, is up to 0.36 C/m² in size, with the film's normal along b. With that normal, e₃₁,f is −0.36 C/m² for a stretch along (x, y, z) = (0.77, 0.00, 0.63), against +0.05 for one across that. Of the −0.36, +0.18 comes from the electrons with the atoms held, and −0.54 from the atoms' shifts. The harvesting figure e₃₁,f²/ε is up to 2.1 GPa, with the normal along b, where the film's relative permittivity is 7.0.", "In size, the largest longitudinal d is 10.3 pC/N, along b. The largest voltage coefficient g of a plate with electrodes on its faces, which is d over the free crystal's permittivity, both along its normal, is 159 mV m/N, along b. The largest shear coefficient of any cut is 12.9 pC/N in size, with the field along (x, y, z) = (0.40, 0.83, 0.39), and the shear in a plane that contains the field. The hydrostatic coefficient, which is the polarisation that an equal pressure on all sides gives, is 6.8 pC/N in size. For a field along the polar axis, in whichever sense gives the larger result, the least of the three principal strain coefficients is −6.0 pC/N."]}, "run_times": {"this_property": ["r²SCAN DFPT Γ-point phonons, permittivity and Born charges with their ground state (22 atoms, 36 k-points, further k-points of its own for the field's response): 1.7 min on 16 vCPUs (Intel Xeon).", "r²SCAN single point with Berry-phase polarisation, 5 runs (22 atoms, 60 k-points): 41 to 75 s each on 4 vCPUs (Intel Xeon), summing to 5.1 min.", "r²SCAN single point with Berry-phase polarisation, 4 runs (22 atoms, 60 k-points): 8 to 17 s each on 16 vCPUs, summing to 47 s.", "Together these used 60 vCPU-minutes."]}}